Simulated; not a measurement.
{"formula": "Pd2PtGa", "space_group": "P4/mmm", "property": "Bader charges", "method": {"name": "r²SCAN, with Bader's analysis of the density", "program": "our DFT code", "known_error": "In our tests on over 100 crystals, our DFT code's and VASP's mean charges of an element differed by 0.01 e in the median, and by about 0.3 e at most, in perchlorates, where our DFT code's match a calculation with all the electrons."}, "notes": ["A Bader charge is not an oxidation state: in a salt it's usually smaller, and in an alloy it also counts how the atoms share the space.", "Our own script averages the atoms' charges, and gives any maximum of the density on a bond between two like atoms of a non-metal or metalloid to those atoms.", "Electrons between the atoms, as in an electride, count as an atom's unless the density has a maximum there.", "The values leave out spin–orbit coupling."], "values": {"mean_charges_e": {"Pd": -0.14, "Pt": -0.53, "Ga": 0.81}, "mean_basin_volumes_Å3": {"Pd": 15.0, "Pt": 17.8, "Ga": 11.2}}, "structure": {"cell": {"a": 3.876, "c": 3.924}, "sites": [["Pd", "2e", 0, 0.5, 0.5], ["Pt", "1a", 0, 0, 0], ["Ga", "1c", 0.5, 0.5, 0]], "relaxed_in": "r²SCAN", "starting_structure": "a calculated one from the Alexandria database"}, "ground_state": {"method": "r²SCAN", "program": "our DFT code", "energy_above_hull_meV_per_atom": 47, "magnetic_order": "none"}, "notes_on_the_results": {"notes": ["The remaining notes are on the crystal's structure and ground state.", "Another structure of this formula, one from Alexandria in space group Fmmm, lies 39 meV per atom below the crystal."]}, "run_times": {"this_property": ["Our DFT code, r²SCAN single point with Bader charges (4 atoms, 3,456 k-points): 44 s on 4 vCPUs (Intel Xeon)."]}}